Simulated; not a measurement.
{"formula": "AuP3", "space_group": "Pmmn", "property": "plasma frequency and Fermi velocity", "method": {"name": "r²SCAN", "program": "The DFT code and BoltzTraP2 26.3.1", "known_error": "In our tests on 28 metals, its plasma frequencies missed the measured ones by 13% in the median and were mostly too high, most of all in the magnets Fe and FeSn, at 1.7 and 2.6 times the measured."}, "notes": ["BoltzTraP2 interpolated the bands from 4104 irreducible k-points. The sums over the Fermi surface are at 300 K, without spin–orbit coupling. The plasma frequency is Drude's, unscreened. All electrons are taken to have one mean free path λ, which isn't calculated. Correlations that make electrons heavier are left out."], "values": {"plasma_frequency_eV": 2.17, "rms_fermi_velocity_1e5_m_per_s": 4.07, "resistivity_times_mean_free_path_1e-16_ohm_m2": 46.1, "lowest_plasma_frequency_eV": 1.79, "highest_plasma_frequency_eV": 2.77, "resistivity_times_mean_free_path_along_best_axis_1e-16_ohm_m2": 30.1, "resistivity_times_mean_free_path_along_worst_axis_1e-16_ohm_m2": 64.8}, "structure": {"origin_choice": 2, "cell": {"a": 3.764, "b": 7.458, "c": 5.526}, "sites": [["Au", "2a", 0.25, 0.25, 0.102], ["P", "2b", 0.25, 0.75, 0.174], ["P", "4e", 0.25, 0.0016, 0.3773]], "relaxed_in": "r²SCAN", "starting_structure": "a calculated one from the Alexandria database"}, "ground_state": {"method": "r²SCAN", "program": "dft", "energy_above_hull_meV_per_atom": 99, "magnetic_order": "none"}, "notes_on_the_results": {"notes": ["The plasma frequency is 2.77 eV along a, 1.80 along b and 1.79 along c, with a root mean square of 2.17. On their own k-mesh, these sums have 0.21 states per eV and atom at the Fermi level.", "The resistivity times λ is 30.1 × 10⁻¹⁶ Ω m² along a, 60.8 along b and 64.8 along c, with a harmonic mean of 46.1."]}, "run_times": {"this_property": ["r²SCAN single point with band energies (8 atoms, 280 k-points, bands at 96 k-points): 12 s on 4 vCPUs (AMD EPYC).", "r²SCAN single point with band energies, 10 runs (8 atoms, 280 k-points): from 7 s (bands at 570 k-points) to 47 s (bands at 1,521 k-points) on 16 vCPUs, summing to 2.5 min.", "BoltzTraP2, band interpolation and Boltzmann transport, 4 runs (8 atoms, 6 bands): from 4 s (96 irreducible k-points) to 17 s (1,521 irreducible k-points) on 4 vCPUs (AMD EPYC), summing to 30 s.", "BoltzTraP2, band interpolation and Boltzmann transport (8 atoms, 6 bands, 4,104 irreducible k-points): 52 s on 32 vCPUs (AMD EPYC).", "Together these used 71 vCPU-minutes."]}}